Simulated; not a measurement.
{"formula": "RbSrBrCl2", "space_group": "P4/mbm", "property": "electric field gradients and quadrupole couplings", "method": {"name": "r²SCAN+rVV10", "program": "dft", "known_error": "In our tests on 74 crystals, 83 quadrupole couplings of various elements lay typically 10% from the measured ones, and within 25% four times in five, though small ones can be far off."}, "notes": ["The gradients are for atoms at rest. Vzz is the tensor's principal value of largest size. A coupling is the size of eQVzz/h, for the isotope's tabulated quadrupole moment Q (Stone, IAEA, INDC(NDS)-0833, 2021).", "The remaining notes are on the crystal's structure and ground state.", "The gap of a halide in r²SCAN+rVV10 is typically 25 to 35% too narrow, by our tests."], "caution": "Some of these results are doubtful; see the notes after them.", "values": {"sites": {"Rb": {"Vzz_1e21_V_per_m2": 3.0, "asymmetry": 0.9, "isotope": "87Rb", "quadrupole_coupling_size_MHz": 9.67, "highest_NQR_line_MHz": 5.45}, "Sr": {"Vzz_1e21_V_per_m2": 3.04, "asymmetry": 0.0, "isotope": "87Sr", "quadrupole_coupling_size_MHz": 22.4, "highest_NQR_line_MHz": 3.73}, "Br": {"Vzz_1e21_V_per_m2": 2.66, "asymmetry": 0.0, "isotope": "79Br", "quadrupole_coupling_size_MHz": 19.8, "highest_NQR_line_MHz": 9.91}, "Cl": {"Vzz_1e21_V_per_m2": -2.43, "asymmetry": 0.58, "Vzz_axis": "at right angles to c", "isotope": "35Cl", "quadrupole_coupling_size_MHz": 4.8, "highest_NQR_line_MHz": 2.53}}}, "structure": {"cell": {"a": 7.603, "c": 5.977}, "sites": [["Rb", "2c", 0, 0.5, 0.5], ["Sr", "2a", 0, 0, 0], ["Br", "2b", 0, 0, 0.5], ["Cl", "4g", 0.1663, 0.6663, 0]], "relaxed_in": "r²SCAN+rVV10", "starting_structure": "a calculated one, made by putting other elements into a structure from the Materials Project or the Crystallography Open Database and relaxing it with the learned potential PET-OMat"}, "ground_state": {"method": "r²SCAN+rVV10", "program": "dft", "energy_above_hull_meV_per_atom": 55, "magnetic_order": "none"}, "notes_on_the_results": {"notes": ["By Löwdin's projections, Cl's p orbital along the axis of Vzz holds 1.88 electrons, and the two across it 1.85 each on average. These counts move charge from anions to cations, so they compare only between sites with like neighbours, and to about 0.03 electron. In our tests an imbalance of under 0.2 electron followed the gradient poorly.", "Where the asymmetry is near 1, Vzz's sign and axis say little."]}, "run_times": {"this_property": ["r²SCAN+rVV10 single point with electric field gradients (10 atoms, 175 k-points): 26 s on 4 vCPUs (Intel Xeon).", "r²SCAN+rVV10 single point (10 atoms, 175 k-points): 36 s on 4 vCPUs (Intel Xeon).", "Together these used 4.1 vCPU-minutes."]}}